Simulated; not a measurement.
{"step": "SiH3Cl* → SiH2Cl* + H*", "covered_by": "Si*, 18 in the cell, or 15.6 a nm²", "face": "NiSi₂(111)", "about": "Part of a network of reactions for the thermal atomic layer deposition of NiSi2 on itself. The slab was cut from the crystal at rev-vdW-DF2's lattice (a = 5.437 Å), and is 10.9 Å thick, with its lowest 50% of atoms held and Si outermost. In rev-vdW-DF2 it had the lowest surface energy of 18 endings of 9 low-index faces that aren't polar, each in its smallest cell, at chemical potentials midway between those of the film's equilibria with its two neighbouring solids. In rev-vdW-DF2's tests of this slab with Cl, CO and an adatom, a finer k-mesh than the energies' moved an energy of adsorption by up to 0.02 eV (2.5%), a wider cell (where the site was the same) by 0.009 eV (1.1%), and more held layers by 0.01 eV (1.2%), where the percentages are of those energies' mean size.", "method": "Plane-wave PAW DFT in our DFT code. rev-vdW-DF2 made the structures and vibrations, from starts that learned potentials proposed, and r²SCAN+rVV10, optB88-vdW and RPBE are single points on those structures. optB88-vdW is close kin to rev-vdW-DF2, so their agreement shows little. RPBE has no dispersion, so it binds large fragments too weakly, to the slab and to each other. A star marks what is adsorbed. Energies are electronic, with no zero-point energy unless they say so. PET-MAD ran with D3 dispersion. The slab is Ni36Si72, with its lowest 54 atoms held, in a cell of 1.15 nm² by 32.5 Å, with a dipole correction. Its k-mesh is 2×2 shifted for structures and 3×3 shifted for energies, which are extrapolated from a Gaussian smearing of 0.2 eV. Each energy had a search for lower electronic states. rev-vdW-DF2's also tested for a magnet, and the other methods have spin only where it found one. In a bond or a structure the slab's atoms are marked (s) and the layer's (l), and z is from the slab's highest atom under the layer alone. Atoms count as bonded within 1.22 times the sum of their covalent radii plus 0.1 Å, and hollows of different stacking aren't told apart. Wavenumbers are with the slab held still, so by the reduced mass the stretch of a bond to one of its atoms is too low, by up to about half where that atom is much the lighter. The layer is held still too, so the stretch of a heavy atom's bond to one of its light atoms can be several times too low. The layer serves as the surface. Its atoms stay near their places in the lowest arrangement found in which all touch the slab, and none of the slab's moves by over about 1.8 Å. Each energy is taken against that layer alone. Whatever the equation names is added to the whole layer. Whether such a layer would form, or last at a process's temperature, isn't tested here. Each reactant and product is at its lowest found, in a cell of its own with the whole layer. But SiH3Cl* was sought by landing the free molecule, so a lower form may lie behind a barrier. A path may pass through such a form, and the values still count from the given one.", "the_layer_alone_in_rev-vdW-DF2": {"copies_by_their_bonds": {"Si to 1 Ni and 3 Si": 9, "Si to 1 Si": 9}, "contacts_of_bonding_length_between_copies": {"Si–Si": 27}}, "search": "The learned potential PET-MAD began 18 scans and 40 guesses with the bonds half made, and refined the lowest. DFT tried 3 of its lowest paths, and a lower one may exist. Moves between sites are taken to be faster than the step.", "known_errors": ["Against 15 barriers of small molecules on Ru, Rh, Ir and NiAl, derived from measurements (three are those of functionals that match molecular beams, one of them RPBE), the mean absolute error was 0.41 eV (46% of the mean size) in rev-vdW-DF2, 0.50 (55%) in r²SCAN+rVV10, 0.35 (39%) in optB88-vdW and 0.16 (18%) in RPBE. On average rev-vdW-DF2 put the 7 from the gas 0.56 eV (77%) too low, the 5 splittings on the surface 0.29 eV (31%) too low and the 3 recombinations 0.28 eV (22%) too high. In rev-vdW-DF2, 29 differences between them of over 0.2 eV (0.87 on average) were 58% off, and 86% had the right sign. So rev-vdW-DF2 missed our pass mark (0.2 eV and 25%, with differences under 50% off and 85% right in sign). RPBE met it. Trends between faces are barely tested. No measured case had a halogen, a precursor or a large ligand, or was on Mo or a silicide.", "That check is of clean faces. Among spectators only two values were checked, water's binding among O on Ru and CO's barrier to burning among O on Rh (with 0.44 of a layer, against the measured 0.5), and the mean absolute error was 0.18 eV (20% of the mean size) in rev-vdW-DF2, 0.33 (37%) in r²SCAN+rVV10, 0.18 (21%) in optB88-vdW and 0.27 (30%) in RPBE. These are too few for a pass.", "A lower arrangement may exist. A fragment that is no step's reactant has seldom had such a start.", "Of 161 random states and tops on covered faces, a search twice as long from another seed found one lower by over 0.1 eV for 29 (18%), by 1.12 eV at most, and only a higher one for 25. It found one for 1 of the 2 that had none.", "In 14 random cases with no spin in the narrower cells, VASP's r²SCAN+rVV10 gave the saddles' heights over their two ends within 0.008 eV of this program's on average (1.0% of their mean size), and 0.04 eV at worst."], "outcome": "The top is a saddle that was converged on DFT's forces, with a negative curvature along its mode. DFT relaxations from its two sides gave the structures before and after it. Those could stop at 0.05 eV/Å, so either may be a shelf and no true minimum.", "top_above_the_reactants_eV": {"covered": {"rev-vdW-DF2": 0.76, "r²SCAN+rVV10": 0.82, "optB88-vdW": 0.81, "RPBE": 0.91, "range": "0.15 eV, 18% of their mean size (0.06 eV without RPBE)"}, "clean": {"rev-vdW-DF2": 0.52, "r²SCAN+rVV10": 0.56, "optB88-vdW": 0.57, "RPBE": 0.62}}, "top_above_the_free_molecule_eV": {"covered": {"rev-vdW-DF2": 0.5, "r²SCAN+rVV10": 0.55, "optB88-vdW": 0.48, "RPBE": 1.06, "range": "0.58 eV, 90% of their mean size (0.07 eV without RPBE)", "signs": "agree"}, "clean": {"rev-vdW-DF2": 0.23, "r²SCAN+rVV10": 0.26, "optB88-vdW": 0.21, "RPBE": 0.77}}, "top_above_the_products_eV": {"covered": {"rev-vdW-DF2": 1.64, "r²SCAN+rVV10": 1.83, "optB88-vdW": 1.87, "RPBE": 1.73, "range": "0.23 eV, 13% of their mean size (0.23 eV without RPBE)"}, "clean": {"rev-vdW-DF2": 1.27, "r²SCAN+rVV10": 1.53, "optB88-vdW": 1.3, "RPBE": 1.26}}, "reaction_energy_eV": {"covered": {"rev-vdW-DF2": -0.88, "r²SCAN+rVV10": -1.01, "optB88-vdW": -1.07, "RPBE": -0.82, "range": "0.25 eV, 26% of their mean size (0.19 eV without RPBE)", "signs": "agree"}, "clean": {"rev-vdW-DF2": -0.75, "r²SCAN+rVV10": -0.97, "optB88-vdW": -0.73, "RPBE": -0.64}}, "rise_of_the_top_from_the_clean_face_eV": {"rev-vdW-DF2": 0.27, "r²SCAN+rVV10": 0.29, "optB88-vdW": 0.28, "RPBE": 0.3, "range": "0.03 eV, 11% of their mean size (0.02 eV without RPBE)", "signs": "agree"}, "rates": {"about": "By transition-state theory, at kT/h over the highest in free energy of the top and the two sides, with no tunnelling, diffusion or count of equivalent paths. Where two fragments meet, a constant is per site, and is to be multiplied by both coverages. The adsorbate's atoms vibrate harmonically on a rigid slab, with imaginary modes and those under 50 cm⁻¹ raised to that, which understates the entropy of what is loosely bound. They leave out the layer's own vibrations and the entropy of its arrangements.", "°C": [200, 300, 400], "forward": {"rev-vdW-DF2_zero_point_change_to_the_top_eV": -0.09, "rev-vdW-DF2_prefactor_over_the_top_at_300_°C_per_s": "1.8e+11", "log10_rate_constant_per_s": {"rev-vdW-DF2": [4.1, 5.4, 6.3], "r²SCAN+rVV10": [3.5, 4.8, 5.8], "optB88-vdW": [3.6, 5.0, 5.9], "RPBE": [2.6, 4.1, 5.2], "range": [1.5, 1.3, 1.1], "range_without_RPBE": [0.6, 0.6, 0.5]}}, "backward": {"rev-vdW-DF2_zero_point_change_to_the_top_eV": -0.08, "rev-vdW-DF2_prefactor_over_the_top_at_300_°C_per_s": "3.7e+12", "log10_rate_constant_per_s": {"rev-vdW-DF2": [-4.2, -1.2, 0.9], "r²SCAN+rVV10": [-6.1, -2.8, -0.5], "optB88-vdW": [-6.6, -3.2, -0.9], "RPBE": [-5.1, -1.9, 0.2], "range": [2.4, 2.0, 1.8], "range_without_RPBE": [2.4, 2.0, 1.8]}}, "from_the_gas": {"about": "Of an ideal gas that is trapped at every collision, and then either leaves or takes this step, on 15 sites a nm².", "collisions_per_site_and_s_at_10_Pa": [9900.0, 9000.0, 8300.0], "log10_chance_per_collision": {"rev-vdW-DF2": [-8.3, -7.3, -6.6], "r²SCAN+rVV10": [-8.9, -7.8, -7.0], "optB88-vdW": [-8.1, -7.2, -6.5], "RPBE": [-14.3, -12.3, -10.8], "range": [6.2, 5.1, 4.3], "range_without_RPBE": [0.8, 0.6, 0.5]}}}, "in_rev-vdW-DF2": {"apart": {"SiH3Cl*": "no bond to the slab", "H*": "H to 1 Si", "SiH2Cl*": "Si to 1 Si"}, "along_the_path": {"before": {"eV_against_the_top_on_the_structures_mesh": -0.7, "parting_Si1–H2_Å": 1.49, "bonded": "no bond to the slab"}, "top": {"eV_against_the_top_on_the_structures_mesh": 0.0, "parting_Si1–H2_Å": 1.75, "bonded": "Si to 1 Si; H to 1 Si"}, "after": {"eV_against_the_top_on_the_structures_mesh": -1.16, "parting_Si1–H2_Å": 3.6, "bonded": "Si to 1 Si; H to 1 Si"}}, "at_the_top": {"bonds_to_the_slab_Å": {"Si1–Si(l)": [2.59], "H2–Si(l)": [1.72]}, "own_bonds_Å": {"Si1–H2": 1.75, "Si1–H3": 1.5, "Si1–H4": 1.49, "Si1–Cl5": 2.12}, "bader_charge_e": -0.33, "bader_charges_e": {"Si1": 2.18, "H2": -0.52, "H3": -0.62, "H4": -0.63, "Cl5": -0.74}, "work_function_eV": {"the_layer_alone": 4.77, "with_it": 5.07}, "wavenumbers_cm-1": "256i 29 57 105 193 216 356 441 672 748 803 877 1185 2065 2146", "structure_Å": "Si1 0.00 0.00 4.93; H2 0.56 -1.33 3.93; H3 -0.07 1.47 5.26; H4 -1.16 -0.70 5.54; Cl5 1.74 -0.44 6.06; Si(l) -0.84 0.62 2.57; Si(l) 0.96 -2.46 2.70"}}, "notes": ["SiH3Cl* is taken as it lands from the gas, with no full bond from its Si to the slab. A form with one may be much lower, and may be the one in which it lands on another face.", "In RPBE the reactant lies above the free molecule at this structure, so barriers and rates from that state mean little there."], "doubts": ["Some of these results are doubtful; see the notes after them."], "notes_on_the_results": {"doubts": ["SiH2Cl* moves an atom of the slab or the layer by 1.37 Å, so it doesn't simply lie on the face as that was cut."]}, "run_times": ["a search for a fragment's layers with the learned potential PET-MAD (129 atoms): 3,088 s on 16 vCPUs (AMD EPYC).", "anneals by molecular dynamics, and relaxations with a learned potential, and not DFT (126 atoms): 99 s on one shared H100.", "relaxations with a learned potential, and not DFT (126 atoms): 1 s on one shared H100.", "rev-vdW-DF2 relaxation of a slab in our DFT code, 2 runs (126 atoms): 59 to 89 s each on 16 vCPUs (AMD EPYC).", "rev-vdW-DF2 single point on a slab in our DFT code, with a search for lower electronic states, 4 runs (126 to 131 atoms): 61 to 1,180 s each on 16 vCPUs (AMD EPYC, Intel Xeon).", "a search for a fragment's poses with the learned potential PET-MAD (131 atoms): 320 s on 16 vCPUs (AMD EPYC).", "a search for a step's saddles with the learned potential PET-MAD (131 atoms): 3,685 s on 16 vCPUs (Intel Xeon).", "rev-vdW-DF2 search for a saddle and its ends in our DFT code, with the learned potential PET-MAD choosing the steps (131 atoms): 1,616 s on 16 vCPUs (Intel Xeon).", "r²SCAN+rVV10 single point on a slab in our DFT code, with a search for lower electronic states, 2 runs (126 to 131 atoms): 169 to 257 s each on 16 vCPUs (AMD EPYC).", "optB88-vdW single point on a slab in our DFT code, with a search for lower electronic states, 2 runs (126 to 131 atoms): 143 to 178 s each on 16 vCPUs (Intel Xeon).", "RPBE single point on a slab in our DFT code, with a search for lower electronic states, 2 runs (126 to 131 atoms): 45 to 46 s each on 16 vCPUs (AMD EPYC).", "rev-vdW-DF2 force constants of an adsorbate by finite differences in our DFT code (131 atoms): 514 s on 16 vCPUs (AMD EPYC)."]}